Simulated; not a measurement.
{"formula": "CsGdBeS3", "space_group": "Cmcm", "property": "altermagnetism and spin splitting", "method": {"name": "r²SCAN+rVV10", "program": "dft", "known_error": "Its classing of a given order agreed with a second analysis for all 137 antiferromagnets in our tests, so it is as sure as the calculated order and structure."}, "notes": ["The remaining notes are on the crystal's structure and ground state.", "The gap in r²SCAN+rVV10 is typically 20 to 30% too narrow, by our tests.", "r²SCAN+rVV10 can choose the wrong magnetic order, or give one to a crystal that really has none."], "structure": {"cell": {"a": 3.923, "b": 15.226, "c": 10.497}, "sites": [["Cs", "4c", 0, 0.2644, 0.25], ["Gd", "4a", 0, 0, 0], ["Be", "4c", 0, 0.5435, 0.25], ["S", "4c", 0, 0.9562, 0.25], ["S", "8f", 0, 0.3867, 0.5796]], "relaxed_in": "r²SCAN+rVV10", "starting_structure": "a calculated one from the Open Quantum Materials Database"}, "values": {"is_altermagnet": false, "largest_spin_moment_within_a_sphere_μB": 6.95, "best_other_order_less_best_altermagnet_meV_per_magnetic_atom": -1.3}, "ground_state": {"method": "r²SCAN+rVV10", "program": "dft", "energy_above_hull_meV_per_atom": 41, "magnetic_order": "antiferromagnetic"}, "notes_on_the_results": {"notes": ["In the calculated order, spins are opposed in all of the Gd–Gd pairs at 3.92 Å and in all at 5.25 Å. The real crystal's pattern can be another.", "It isn't an altermagnet, since a translation takes one spin's atoms to the other's, which makes the two spins' bands the same at every k-point. Of the orders that were searched, the best altermagnet lies 1.3 meV per Gd higher. That compares the best order of each sort on the structure and k-points of the search's rougher runs, and so leaves out what each gains by relaxing."]}}